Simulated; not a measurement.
{"material": "amorphous Sc₀.₉La₀.₁O₁.₅ on GaN", "family": "amorphous insulators on GaN and silicon carbide", "design": {"channel": "GaN", "host": "Sc", "guest": "La", "share": 0.1, "nitrogen": 0}, "what": "one periodic stack of amorphous Sc₀.₉La₀.₁O₁.₅ and GaN(0001), with two interfaces", "formula": "Ga120La4Sc40H18N120O75", "method": "Quenched from the melt with the learned potential PET-MAD, and partly relaxed in r²SCAN with the channel's inner planes held. The barriers use this stack's line-up, HSE06 edges for the channel, and dielectric-dependent PBE0 edges for the vibrating glass. The channel is two mirrored halves, whose backs are capped with hydrogen and face each other across a gap.", "check_against_measurements": {"summary": "Barriers for holes were compared with 18 photoemission values from three groups, mostly of simple oxides on GaN. A change of insulator within one group's values was 0.63 eV off, against 1.03 eV for predicting no change, but among the metal oxides alone it was hardly better than predicting no change. Barriers for electrons failed the same check (1.6 eV off, no better than no change), and oxynitrides, the interface's own dipole and the other properties are unchecked.", "properties": {"barrier for holes": {"bar": "missed, with an error in a change of 0.63 eV, where 0.5 was allowed and predicting no change gives 1.03", "least_change_taken_as_resolved": "0.65 eV"}}, "failed": {"barrier for electrons": "an error in a change of 1.63 eV, against a bar of 0.50 and 1.60 for predicting no change"}}, "known_limit": "Against 12 measured cases on GaN and SiC, ten of this method's conduction edges were within about 0.8 eV, as often high as low. MgO's was about 3 eV too low, and that of an oxide of Al and Ti 1.5 eV too high. So a change in the barrier for electrons between insulators was no better than predicting none.", "caveats": ["By our own rule, a cell is partly crystallised if its cations' strongest Bragg peak is over half a perfect crystal's. Glassy ones have 0.15 to 0.4 of it, and some lie between.", "The hybrid's gaps of these glasses can miss those of real films by about 2 eV either way. Silica's is 9.9 eV against a measured 8.9 (Afanas'ev and Stesmans, 2000), and MgO's barriers on GaN are 2.3 eV for holes and 0.1 for electrons, against a measured 1.2 and 2.8 (Supardan and colleagues, 2019)."], "quench_ps": 13.8, "partly_crystallised": false, "strongest_bragg_peak_of_the_cations": 0.419, "barriers_ev": {"electrons": 1.791, "holes": 0.934}, "r2scan_gap_at_one_k_point_ev": 2.335, "largest_force_left_ev_angstrom": 0.085, "structure_from_learned_potential": {"lattice_angstrom": [[9.567, 5.524, 0.0], [-9.567, 5.524, 0.0], [0.0, 0.0, 46.272]], "sites_fractional": [["Ga", 0.0023, 0.4955, 0.6064], ["Ga", 0.1611, 0.8295, 0.6092], ["Ga", 0.0009, 0.9955, 0.605], ["Ga", 0.1683, 0.3277, 0.6054], ["Ga", 0.3343, 0.6621, 0.6074], ["Ga", 0.3355, 0.1625, 0.6052], ["Ga", 0.5016, 0.4952, 0.6064], ["Ga", 0.6662, 0.8277, 0.606], ["Ga", 0.4988, 0.9929, 0.6064], ["Ga", 0.6691, 0.3299, 0.605], ["Ga", 0.8342, 0.663, 0.6066], ["Ga", 0.8337, 0.1604, 0.6053], ["N", 0.1681, 0.6652, 0.594], ["N", 0.331, 0.9926, 0.5932], ["N", 0.1687, 0.1627, 0.5918], ["N", 0.3347, 0.4964, 0.5928], ["N", 0.4986, 0.8276, 0.5925], ["N", 0.5029, 0.3308, 0.5918], ["N", 0.6669, 0.6618, 0.5925], ["N", 0.8323, 0.9942, 0.592], ["N", 0.6663, 0.1611, 0.5925], ["N", 0.8363, 0.4972, 0.5926], ["N", 0.9986, 0.8281, 0.5922], ["N", 0.001, 0.3277, 0.5921], ["Ga", 0.1672, 0.6672, 0.5512], ["Ga", 0.3326, 0.9983, 0.5507], ["Ga", 0.167, 0.1662, 0.5499], ["Ga", 0.3338, 0.5001, 0.5504], ["Ga", 0.4996, 0.8324, 0.5504], ["Ga", 0.5004, 0.3334, 0.5499], ["Ga", 0.6669, 0.666, 0.5504], ["Ga", 0.8331, 0.9991, 0.55], ["Ga", 0.6664, 0.1656, 0.5501], ["Ga", 0.8341, 0.5001, 0.5503], ["Ga", 0.0002, 0.8324, 0.5503], ["Ga", 0.0002, 0.3328, 0.5501], ["N", 0.0, 0.5, 0.5364], ["N", 0.1667, 0.8333, 0.5364], ["N", 0.0, 0.0, 0.5364], ["N", 0.1667, 0.3333, 0.5364], ["N", 0.3333, 0.6667, 0.5364], ["N", 0.3333, 0.1667, 0.5364], ["N", 0.5, 0.5, 0.5364], ["N", 0.6667, 0.8333, 0.5364], ["N", 0.5, 0.0, 0.5364], ["N", 0.6667, 0.3333, 0.5364], ["N", 0.8333, 0.6667, 0.5364], ["N", 0.8333, 0.1667, 0.5364], ["Ga", 0.0, 0.5, 0.4941], ["Ga", 0.1667, 0.8333, 0.4941], ["Ga", 0.0, 0.0, 0.4941], ["Ga", 0.1667, 0.3333, 0.4941], ["Ga", 0.3333, 0.6667, 0.4941], ["Ga", 0.3333, 0.1667, 0.4941], ["Ga", 0.5, 0.5, 0.4941], ["Ga", 0.6667, 0.8333, 0.4941], ["Ga", 0.5, 0.0, 0.4941], ["Ga", 0.6667, 0.3333, 0.4941], ["Ga", 0.8333, 0.6667, 0.4941], ["Ga", 0.8333, 0.1667, 0.4941], ["N", 0.1667, 0.6667, 0.4803], ["N", 0.3333, 1.0, 0.4803], ["N", 0.1667, 0.1667, 0.4803], ["N", 0.3333, 0.5, 0.4803], ["N", 0.5, 0.8333, 0.4803], ["N", 0.5, 0.3333, 0.4803], ["N", 0.6667, 0.6667, 0.4803], ["N", 0.8333, 1.0, 0.4803], ["N", 0.6667, 0.1667, 0.4803], ["N", 0.8333, 0.5, 0.4803], ["N", 0.0, 0.8333, 0.4803], ["N", 1.0, 0.3333, 0.4803], ["Ga", 0.1667, 0.6667, 0.438], ["Ga", 0.3333, 1.0, 0.438], ["Ga", 0.1667, 0.1667, 0.438], ["Ga", 0.3333, 0.5, 0.438], ["Ga", 0.5, 0.8333, 0.438], ["Ga", 0.5, 0.3333, 0.438], ["Ga", 0.6667, 0.6667, 0.438], ["Ga", 0.8333, 1.0, 0.438], ["Ga", 0.6667, 0.1667, 0.438], ["Ga", 0.8333, 0.5, 0.438], ["Ga", 0.0, 0.8333, 0.438], ["Ga", 1.0, 0.3333, 0.438], ["N", 0.0, 0.5, 0.4241], ["N", 0.1667, 0.8333, 0.4241], ["N", 0.0, 0.0, 0.4241], ["N", 0.1667, 0.3333, 0.4241], ["N", 0.3333, 0.6667, 0.4241], ["N", 0.3333, 0.1667, 0.4241], ["N", 0.5, 0.5, 0.4241], ["N", 0.6667, 0.8333, 0.4241], ["N", 0.5, 0.0, 0.4241], ["N", 0.6667, 0.3333, 0.4241], ["N", 0.8333, 0.6667, 0.4241], ["N", 0.8333, 0.1667, 0.4241], ["Ga", 0.0, 0.5, 0.3818], ["Ga", 0.1667, 0.8333, 0.3818], ["Ga", 0.0, 0.0, 0.3818], ["Ga", 0.1667, 0.3333, 0.3818], ["Ga", 0.3333, 0.6667, 0.3818], ["Ga", 0.3333, 0.1667, 0.3818], ["Ga", 0.5, 0.5, 0.3818], ["Ga", 0.6667, 0.8333, 0.3818], ["Ga", 0.5, 0.0, 0.3818], ["Ga", 0.6667, 0.3333, 0.3818], ["Ga", 0.8333, 0.6667, 0.3818], ["Ga", 0.8333, 0.1667, 0.3818], ["N", 0.1667, 0.6667, 0.368], ["N", 0.3333, 1.0, 0.368], ["N", 0.1667, 0.1667, 0.368], ["N", 0.3333, 0.5, 0.368], ["N", 0.5, 0.8333, 0.368], ["N", 0.5, 0.3333, 0.368], ["N", 0.6667, 0.6667, 0.368], ["N", 0.8333, 1.0, 0.368], ["N", 0.6667, 0.1667, 0.368], ["N", 0.8333, 0.5, 0.368], ["N", 0.0, 0.8333, 0.368], ["N", 1.0, 0.3333, 0.368], ["H", 0.3333, 1.0, 0.346], ["H", 0.1667, 0.1667, 0.346], ["H", 0.3333, 0.5, 0.346], ["H", 0.5, 0.8333, 0.346], ["H", 0.6667, 0.6667, 0.346], ["H", 0.6667, 0.1667, 0.346], ["H", 0.8333, 0.5, 0.346], ["H", 0.0, 0.8333, 0.346], ["H", 1.0, 0.3333, 0.346], ["Ga", 0.0002, 0.5053, 0.0071], ["Ga", 0.1714, 0.8445, 0.0005], ["Ga", 0.0025, 0.0084, 0.9989], ["Ga", 0.1706, 0.3412, 0.9977], ["Ga", 0.3363, 0.6714, 0.9989], ["Ga", 0.3344, 0.1744, 0.9994], ["Ga", 0.5058, 0.5074, 0.0017], ["Ga", 0.6691, 0.8416, 1.0], ["Ga", 0.503, 0.0083, 0.0004], ["Ga", 0.6668, 0.3381, 0.9991], ["Ga", 0.8372, 0.6769, 0.001], ["Ga", 0.8308, 0.172, 0.9978], ["N", 0.1692, 0.6732, 0.013], ["N", 0.3372, 0.0088, 0.0144], ["N", 0.1673, 0.1746, 0.0132], ["N", 0.3346, 0.505, 0.0136], ["N", 0.5, 0.8383, 0.0136], ["N", 0.5019, 0.3384, 0.0139], ["N", 0.6707, 0.6757, 0.0148], ["N", 0.8363, 0.0087, 0.0132], ["N", 0.6693, 0.1731, 0.0141], ["N", 0.834, 0.5069, 0.014], ["N", 0.0043, 0.843, 0.0143], ["N", 0.0014, 0.3374, 0.0125], ["Ga", 0.1693, 0.6694, 0.0566], ["Ga", 0.3345, 0.0018, 0.0562], ["Ga", 0.1669, 0.1674, 0.0555], ["Ga", 0.3331, 0.5002, 0.0558], ["Ga", 0.5004, 0.8341, 0.0559], ["Ga", 0.4999, 0.3333, 0.056], ["Ga", 0.6671, 0.6682, 0.0565], ["Ga", 0.834, 0.001, 0.0556], ["Ga", 0.6673, 0.1673, 0.0559], ["Ga", 0.8313, 0.5005, 0.0569], ["Ga", 0.0008, 0.8352, 0.0562], ["Ga", 0.0001, 0.3313, 0.0562], ["N", 0.0, 0.5, 0.07], ["N", 0.1667, 0.8333, 0.07], ["N", 0.0, 0.0, 0.07], ["N", 0.1667, 0.3333, 0.07], ["N", 0.3333, 0.6667, 0.07], ["N", 0.3333, 0.1667, 0.07], ["N", 0.5, 0.5, 0.07], ["N", 0.6667, 0.8333, 0.07], ["N", 0.5, 0.0, 0.07], ["N", 0.6667, 0.3333, 0.07], ["N", 0.8333, 0.6667, 0.07], ["N", 0.8333, 0.1667, 0.07], ["Ga", 0.0, 0.5, 0.1123], ["Ga", 0.1667, 0.8333, 0.1123], ["Ga", 0.0, 0.0, 0.1123], ["Ga", 0.1667, 0.3333, 0.1123], ["Ga", 0.3333, 0.6667, 0.1123], ["Ga", 0.3333, 0.1667, 0.1123], ["Ga", 0.5, 0.5, 0.1123], ["Ga", 0.6667, 0.8333, 0.1123], ["Ga", 0.5, 0.0, 0.1123], ["Ga", 0.6667, 0.3333, 0.1123], ["Ga", 0.8333, 0.6667, 0.1123], ["Ga", 0.8333, 0.1667, 0.1123], ["N", 0.1667, 0.6667, 0.1261], ["N", 0.3333, 1.0, 0.1261], ["N", 0.1667, 0.1667, 0.1261], ["N", 0.3333, 0.5, 0.1261], ["N", 0.5, 0.8333, 0.1261], ["N", 0.5, 0.3333, 0.1261], ["N", 0.6667, 0.6667, 0.1261], ["N", 0.8333, 1.0, 0.1261], ["N", 0.6667, 0.1667, 0.1261], ["N", 0.8333, 0.5, 0.1261], ["N", 0.0, 0.8333, 0.1261], ["N", 1.0, 0.3333, 0.1261], ["Ga", 0.1667, 0.6667, 0.1684], ["Ga", 0.3333, 1.0, 0.1684], ["Ga", 0.1667, 0.1667, 0.1684], ["Ga", 0.3333, 0.5, 0.1684], ["Ga", 0.5, 0.8333, 0.1684], ["Ga", 0.5, 0.3333, 0.1684], ["Ga", 0.6667, 0.6667, 0.1684], ["Ga", 0.8333, 1.0, 0.1684], ["Ga", 0.6667, 0.1667, 0.1684], ["Ga", 0.8333, 0.5, 0.1684], ["Ga", 0.0, 0.8333, 0.1684], ["Ga", 1.0, 0.3333, 0.1684], ["N", 0.0, 0.5, 0.1822], ["N", 0.1667, 0.8333, 0.1822], ["N", 0.0, 0.0, 0.1822], ["N", 0.1667, 0.3333, 0.1822], ["N", 0.3333, 0.6667, 0.1822], ["N", 0.3333, 0.1667, 0.1822], ["N", 0.5, 0.5, 0.1822], ["N", 0.6667, 0.8333, 0.1822], ["N", 0.5, 0.0, 0.1822], ["N", 0.6667, 0.3333, 0.1822], ["N", 0.8333, 0.6667, 0.1822], ["N", 0.8333, 0.1667, 0.1822], ["Ga", 0.0, 0.5, 0.2245], ["Ga", 0.1667, 0.8333, 0.2245], ["Ga", 0.0, 0.0, 0.2245], ["Ga", 0.1667, 0.3333, 0.2245], ["Ga", 0.3333, 0.6667, 0.2245], ["Ga", 0.3333, 0.1667, 0.2245], ["Ga", 0.5, 0.5, 0.2245], ["Ga", 0.6667, 0.8333, 0.2245], ["Ga", 0.5, 0.0, 0.2245], ["Ga", 0.6667, 0.3333, 0.2245], ["Ga", 0.8333, 0.6667, 0.2245], ["Ga", 0.8333, 0.1667, 0.2245], ["N", 0.1667, 0.6667, 0.2383], ["N", 0.3333, 1.0, 0.2383], ["N", 0.1667, 0.1667, 0.2383], ["N", 0.3333, 0.5, 0.2383], ["N", 0.5, 0.8333, 0.2383], ["N", 0.5, 0.3333, 0.2383], ["N", 0.6667, 0.6667, 0.2383], ["N", 0.8333, 1.0, 0.2383], ["N", 0.6667, 0.1667, 0.2383], ["N", 0.8333, 0.5, 0.2383], ["N", 0.0, 0.8333, 0.2383], ["N", 1.0, 0.3333, 0.2383], ["H", 0.3333, 1.0, 0.2604], ["H", 0.1667, 0.1667, 0.2604], ["H", 0.3333, 0.5, 0.2604], ["H", 0.5, 0.8333, 0.2604], ["H", 0.6667, 0.6667, 0.2604], ["H", 0.6667, 0.1667, 0.2604], ["H", 0.8333, 0.5, 0.2604], ["H", 0.0, 0.8333, 0.2604], ["H", 1.0, 0.3333, 0.2604], ["Sc", 0.0397, 0.9582, 0.7689], ["Sc", 0.4942, 0.8446, 0.9378], ["O", 0.2215, 0.5457, 0.8602], ["O", 0.8242, 0.4452, 0.6982], ["O", 0.5056, 0.4884, 0.647], ["O", 0.2458, 0.0376, 0.7804], ["Sc", 0.3292, 0.4632, 0.8359], ["O", 0.6724, 0.8576, 0.9599], ["O", 0.3342, 0.3589, 0.9113], ["O", 0.7638, 0.4116, 0.8045], ["O", 0.3298, 0.7912, 0.7442], ["O", 0.173, 0.0047, 0.9112], ["Sc", 0.4944, 0.0122, 0.8821], ["Sc", 0.8479, 0.033, 0.9335], ["Sc", 0.8837, 0.8014, 0.826], ["O", 0.3611, 0.8831, 0.9098], ["O", 0.1798, 0.8694, 0.9613], ["O", 0.5183, 0.6939, 0.9132], ["La", 0.9502, 0.8363, 0.6787], ["Sc", 0.3306, 0.2569, 0.7901], ["O", 0.1868, 0.3593, 0.9575], ["Sc", 0.5172, 0.6601, 0.6716], ["O", 0.6527, 0.6226, 0.6959], ["Sc", 0.6845, 0.2224, 0.7896], ["O", 0.4279, 0.6612, 0.818], ["O", 0.4792, 0.2207, 0.8112], ["Sc", 0.1807, 0.1903, 0.9322], ["Sc", 0.1555, 0.7709, 0.7662], ["La", 0.5666, 0.9393, 0.7458], ["O", 0.0374, 0.1368, 0.7582], ["Sc", 0.5611, 0.6545, 0.7894], ["O", 0.1625, 0.5955, 0.7019], ["Sc", 0.3105, 0.6056, 0.7314], ["O", 0.0009, 0.5875, 0.7554], ["O", 0.819, 0.8565, 0.9116], ["O", 0.6656, 0.4646, 0.7481], ["O", 0.5186, 0.1812, 0.9069], ["O", 0.2494, 0.7895, 0.8049], ["O", 0.1218, 0.9028, 0.7335], ["Sc", 0.9836, 0.4409, 0.7291], ["O", 0.8499, 0.7056, 0.9619], ["O", 0.9678, 0.7445, 0.8575], ["O", 0.6864, 0.5492, 0.9094], ["O", 0.9761, 0.7708, 0.7863], ["La", 0.2948, 0.8166, 0.6795], ["O", 0.364, 0.1793, 0.6445], ["O", 0.1896, 0.2892, 0.8141], ["O", 0.3417, 0.477, 0.6978], ["O", 0.5277, 0.5344, 0.9623], ["O", 0.4856, 0.6203, 0.7487], ["Sc", 0.5246, 0.3756, 0.8928], ["Sc", 0.8473, 0.5601, 0.8879], ["O", 0.6611, 0.0004, 0.9077], ["Sc", 0.1446, 0.8558, 0.8814], ["O", 0.0079, 0.4669, 0.6457], ["O", 0.8104, 0.1552, 0.8098], ["Sc", 0.3469, 0.0283, 0.938], ["Sc", 0.9963, 0.1778, 0.7987], ["Sc", 0.3656, 0.0044, 0.811], ["O", 0.4561, 0.4492, 0.8006], ["O", 0.1692, 0.1676, 0.6946], ["Sc", 0.3269, 0.7372, 0.8393], ["Sc", 0.6628, 0.2966, 0.7254], ["O", 0.8463, 0.9829, 0.6913], ["Sc", 0.6608, 0.837, 0.8832], ["O", 0.8269, 0.6542, 0.6467], ["Sc", 0.8267, 0.5635, 0.7766], ["O", 0.1771, 0.3188, 0.646], ["Sc", 0.156, 0.2742, 0.729], ["Sc", 0.5071, 0.154, 0.6677], ["O", 0.3364, 0.2823, 0.7453], ["Sc", 0.1668, 0.4774, 0.6691], ["Sc", 0.6775, 0.9793, 0.6721], ["O", 0.32, 0.9418, 0.854], ["O", 0.5004, 0.0116, 0.9602], ["Sc", 0.0155, 0.8431, 0.9385], ["O", 0.5029, 0.9891, 0.6468], ["O", 0.6833, 0.3442, 0.9605], ["O", 0.0289, 0.7086, 0.9099], ["O", 0.6705, 0.1537, 0.6927], ["O", 0.8351, 0.1497, 0.6459], ["O", 0.5167, 0.8181, 0.697], ["Sc", 0.9996, 0.1442, 0.6699], ["O", 0.6885, 0.4142, 0.8642], ["O", 0.668, 0.864, 0.7808], ["Sc", 0.3196, 0.0852, 0.7335], ["O", 0.8247, 0.1769, 0.9578], ["O", 0.976, 0.9964, 0.808], ["O", 0.3221, 0.1732, 0.9596], ["O", 0.5163, 0.1341, 0.7494], ["O", 0.871, 0.3919, 0.9059], ["O", 0.5318, 0.8865, 0.8555], ["Sc", 0.3355, 0.3074, 0.6699], ["Sc", 0.6894, 0.6885, 0.9378], ["O", 0.7488, 0.8517, 0.8452], ["O", 0.6803, 0.3275, 0.6456], ["O", 0.0037, 0.9974, 0.6444], ["O", 0.8047, 0.2895, 0.7514], ["O", 0.6498, 0.8177, 0.6457], ["O", 0.5168, 0.3272, 0.695], ["O", 0.0064, 0.3109, 0.6948], ["O", 0.3689, 0.0324, 0.697], ["O", 0.0054, 0.0216, 0.9582], ["O", 0.1372, 0.8244, 0.6488], ["La", 0.0786, 0.4131, 0.9036], ["O", 0.7209, 0.6301, 0.8066], ["Sc", 0.7089, 0.2393, 0.9323], ["Sc", 0.3755, 0.5159, 0.9392], ["Sc", 0.5188, 0.4809, 0.7271], ["O", 0.5395, 0.0088, 0.7983], ["O", 0.0135, 0.1905, 0.9104], ["Sc", 0.6845, 0.4938, 0.6702], ["Sc", 0.6054, 0.4253, 0.8269], ["Sc", 0.6711, 0.9513, 0.8187], ["O", 0.3335, 0.645, 0.6482], ["Sc", 0.8409, 0.3181, 0.669], ["O", 0.3444, 0.6707, 0.9588], ["O", 0.1513, 0.4358, 0.7479], ["O", 0.4576, 0.4229, 0.8571]]}, "structure_after_r2scan": {"lattice_angstrom": [[9.567, 5.524, 0.0], [-9.567, 5.524, 0.0], [0.0, 0.0, 46.272]], "sites_fractional": [["Ga", 0.0002, 0.4937, 0.6065], ["Ga", 0.1599, 0.828, 0.6091], ["Ga", 0.9993, 0.9938, 0.6049], ["Ga", 0.1665, 0.3261, 0.6053], ["Ga", 0.3324, 0.6605, 0.6075], ["Ga", 0.3336, 0.1611, 0.6052], ["Ga", 0.5001, 0.4938, 0.6065], ["Ga", 0.6644, 0.8262, 0.6062], ["Ga", 0.4969, 0.9915, 0.6065], ["Ga", 0.667, 0.3285, 0.6052], ["Ga", 0.8327, 0.6617, 0.6073], ["Ga", 0.8317, 0.1588, 0.6053], ["N", 0.1664, 0.6633, 0.5939], ["N", 0.3298, 0.9916, 0.5931], ["N", 0.1672, 0.1612, 0.5918], ["N", 0.3334, 0.4951, 0.5928], ["N", 0.4971, 0.8262, 0.5926], ["N", 0.5014, 0.3297, 0.5919], ["N", 0.6658, 0.6606, 0.5927], ["N", 0.8306, 0.9928, 0.5921], ["N", 0.6646, 0.16, 0.5925], ["N", 0.8346, 0.496, 0.5928], ["N", 0.9971, 0.8264, 0.5923], ["N", 0.9993, 0.3261, 0.5921], ["Ga", 0.167, 0.667, 0.5512], ["Ga", 0.3324, 0.9982, 0.5508], ["Ga", 0.1669, 0.1662, 0.5499], ["Ga", 0.3337, 0.5, 0.5505], ["Ga", 0.4994, 0.8323, 0.5505], ["Ga", 0.5003, 0.3334, 0.55], ["Ga", 0.6669, 0.666, 0.5506], ["Ga", 0.8328, 0.9989, 0.5501], ["Ga", 0.6661, 0.1656, 0.5503], ["Ga", 0.8338, 0.5001, 0.5505], ["Ga", 0.9999, 0.832, 0.5504], ["Ga", 1.0, 0.3326, 0.5501], ["N", 0.0, 0.5, 0.5364], ["N", 0.1667, 0.8333, 0.5364], ["N", 0.0, 0.0, 0.5364], ["N", 0.1667, 0.3333, 0.5364], ["N", 0.3333, 0.6667, 0.5364], ["N", 0.3333, 0.1667, 0.5364], ["N", 0.5, 0.5, 0.5364], ["N", 0.6667, 0.8333, 0.5364], ["N", 0.5, 0.0, 0.5364], ["N", 0.6667, 0.3333, 0.5364], ["N", 0.8333, 0.6667, 0.5364], ["N", 0.8333, 0.1667, 0.5364], ["Ga", 0.0, 0.5, 0.4941], ["Ga", 0.1667, 0.8333, 0.4941], ["Ga", 0.0, 0.0, 0.4941], ["Ga", 0.1667, 0.3333, 0.4941], ["Ga", 0.3333, 0.6667, 0.4941], ["Ga", 0.3333, 0.1667, 0.4941], ["Ga", 0.5, 0.5, 0.4941], ["Ga", 0.6667, 0.8333, 0.4941], ["Ga", 0.5, 0.0, 0.4941], ["Ga", 0.6667, 0.3333, 0.4941], ["Ga", 0.8333, 0.6667, 0.4941], ["Ga", 0.8333, 0.1667, 0.4941], ["N", 0.1667, 0.6667, 0.4803], ["N", 0.3333, 1.0, 0.4803], ["N", 0.1667, 0.1667, 0.4803], ["N", 0.3333, 0.5, 0.4803], ["N", 0.5, 0.8333, 0.4803], ["N", 0.5, 0.3333, 0.4803], ["N", 0.6667, 0.6667, 0.4803], ["N", 0.8333, 1.0, 0.4803], ["N", 0.6667, 0.1667, 0.4803], ["N", 0.8333, 0.5, 0.4803], ["N", 0.0, 0.8333, 0.4803], ["N", 1.0, 0.3333, 0.4803], ["Ga", 0.1667, 0.6667, 0.438], ["Ga", 0.3333, 1.0, 0.438], ["Ga", 0.1667, 0.1667, 0.438], ["Ga", 0.3333, 0.5, 0.438], ["Ga", 0.5, 0.8333, 0.438], ["Ga", 0.5, 0.3333, 0.438], ["Ga", 0.6667, 0.6667, 0.438], ["Ga", 0.8333, 1.0, 0.438], ["Ga", 0.6667, 0.1667, 0.438], ["Ga", 0.8333, 0.5, 0.438], ["Ga", 0.0, 0.8333, 0.438], ["Ga", 1.0, 0.3333, 0.438], ["N", 0.0, 0.5, 0.4241], ["N", 0.1667, 0.8333, 0.4241], ["N", 0.0, 0.0, 0.4241], ["N", 0.1667, 0.3333, 0.4241], ["N", 0.3333, 0.6667, 0.4241], ["N", 0.3333, 0.1667, 0.4241], ["N", 0.5, 0.5, 0.4241], ["N", 0.6667, 0.8333, 0.4241], ["N", 0.5, 0.0, 0.4241], ["N", 0.6667, 0.3333, 0.4241], ["N", 0.8333, 0.6667, 0.4241], ["N", 0.8333, 0.1667, 0.4241], ["Ga", 0.0, 0.5, 0.3818], ["Ga", 0.1667, 0.8333, 0.3818], ["Ga", 0.0, 0.0, 0.3818], ["Ga", 0.1667, 0.3333, 0.3818], ["Ga", 0.3333, 0.6667, 0.3818], ["Ga", 0.3333, 0.1667, 0.3818], ["Ga", 0.5, 0.5, 0.3818], ["Ga", 0.6667, 0.8333, 0.3818], ["Ga", 0.5, 0.0, 0.3818], ["Ga", 0.6667, 0.3333, 0.3818], ["Ga", 0.8333, 0.6667, 0.3818], ["Ga", 0.8333, 0.1667, 0.3818], ["N", 0.1667, 0.6667, 0.368], ["N", 0.3333, 1.0, 0.368], ["N", 0.1667, 0.1667, 0.368], ["N", 0.3333, 0.5, 0.368], ["N", 0.5, 0.8333, 0.368], ["N", 0.5, 0.3333, 0.368], ["N", 0.6667, 0.6667, 0.368], ["N", 0.8333, 1.0, 0.368], ["N", 0.6667, 0.1667, 0.368], ["N", 0.8333, 0.5, 0.368], ["N", 0.0, 0.8333, 0.368], ["N", 1.0, 0.3333, 0.368], ["H", 0.3333, 1.0, 0.346], ["H", 0.1667, 0.1667, 0.346], ["H", 0.3333, 0.5, 0.346], ["H", 0.5, 0.8333, 0.346], ["H", 0.6667, 0.6667, 0.346], ["H", 0.6667, 0.1667, 0.346], ["H", 0.8333, 0.5, 0.346], ["H", 0.0, 0.8333, 0.346], ["H", 1.0, 0.3333, 0.346], ["Ga", 0.9991, 0.5044, 0.0067], ["Ga", 0.1693, 0.8428, 0.0004], ["Ga", 0.0008, 0.0069, 0.9989], ["Ga", 0.169, 0.3394, 0.998], ["Ga", 0.3348, 0.6699, 0.9992], ["Ga", 0.3328, 0.1729, 0.9992], ["Ga", 0.5035, 0.5058, 0.0015], ["Ga", 0.6674, 0.84, 1.0], ["Ga", 0.5015, 0.0072, 0.0002], ["Ga", 0.6653, 0.3365, 0.9989], ["Ga", 0.8352, 0.6753, 0.001], ["Ga", 0.8291, 0.1703, 0.9978], ["N", 0.168, 0.6722, 0.0133], ["N", 0.3357, 0.0075, 0.0142], ["N", 0.1661, 0.1731, 0.0133], ["N", 0.3331, 0.5037, 0.0139], ["N", 0.499, 0.8377, 0.0137], ["N", 0.5005, 0.3372, 0.0138], ["N", 0.6688, 0.6742, 0.0147], ["N", 0.8348, 0.0073, 0.0133], ["N", 0.6679, 0.1719, 0.0141], ["N", 0.8327, 0.5057, 0.014], ["N", 0.0025, 0.8416, 0.0143], ["N", 0.9998, 0.3363, 0.0126], ["Ga", 0.1689, 0.6692, 0.0565], ["Ga", 0.3343, 0.0017, 0.056], ["Ga", 0.1666, 0.1672, 0.0554], ["Ga", 0.333, 0.5, 0.0558], ["Ga", 0.5003, 0.8342, 0.0557], ["Ga", 0.4997, 0.3331, 0.0558], ["Ga", 0.6667, 0.668, 0.0563], ["Ga", 0.8337, 0.0009, 0.0554], ["Ga", 0.6669, 0.167, 0.0558], ["Ga", 0.8311, 0.5003, 0.0567], ["Ga", 0.0005, 0.8351, 0.056], ["Ga", 0.9999, 0.3312, 0.056], ["N", 0.0, 0.5, 0.07], ["N", 0.1667, 0.8333, 0.07], ["N", 0.0, 0.0, 0.07], ["N", 0.1667, 0.3333, 0.07], ["N", 0.3333, 0.6667, 0.07], ["N", 0.3333, 0.1667, 0.07], ["N", 0.5, 0.5, 0.07], ["N", 0.6667, 0.8333, 0.07], ["N", 0.5, 0.0, 0.07], ["N", 0.6667, 0.3333, 0.07], ["N", 0.8333, 0.6667, 0.07], ["N", 0.8333, 0.1667, 0.07], ["Ga", 0.0, 0.5, 0.1123], ["Ga", 0.1667, 0.8333, 0.1123], ["Ga", 0.0, 0.0, 0.1123], ["Ga", 0.1667, 0.3333, 0.1123], ["Ga", 0.3333, 0.6667, 0.1123], ["Ga", 0.3333, 0.1667, 0.1123], ["Ga", 0.5, 0.5, 0.1123], ["Ga", 0.6667, 0.8333, 0.1123], ["Ga", 0.5, 0.0, 0.1123], ["Ga", 0.6667, 0.3333, 0.1123], ["Ga", 0.8333, 0.6667, 0.1123], ["Ga", 0.8333, 0.1667, 0.1123], ["N", 0.1667, 0.6667, 0.1261], ["N", 0.3333, 1.0, 0.1261], ["N", 0.1667, 0.1667, 0.1261], ["N", 0.3333, 0.5, 0.1261], ["N", 0.5, 0.8333, 0.1261], ["N", 0.5, 0.3333, 0.1261], ["N", 0.6667, 0.6667, 0.1261], ["N", 0.8333, 1.0, 0.1261], ["N", 0.6667, 0.1667, 0.1261], ["N", 0.8333, 0.5, 0.1261], ["N", 0.0, 0.8333, 0.1261], ["N", 1.0, 0.3333, 0.1261], ["Ga", 0.1667, 0.6667, 0.1684], ["Ga", 0.3333, 1.0, 0.1684], ["Ga", 0.1667, 0.1667, 0.1684], ["Ga", 0.3333, 0.5, 0.1684], ["Ga", 0.5, 0.8333, 0.1684], ["Ga", 0.5, 0.3333, 0.1684], ["Ga", 0.6667, 0.6667, 0.1684], ["Ga", 0.8333, 1.0, 0.1684], ["Ga", 0.6667, 0.1667, 0.1684], ["Ga", 0.8333, 0.5, 0.1684], ["Ga", 0.0, 0.8333, 0.1684], ["Ga", 1.0, 0.3333, 0.1684], ["N", 0.0, 0.5, 0.1822], ["N", 0.1667, 0.8333, 0.1822], ["N", 0.0, 0.0, 0.1822], ["N", 0.1667, 0.3333, 0.1822], ["N", 0.3333, 0.6667, 0.1822], ["N", 0.3333, 0.1667, 0.1822], ["N", 0.5, 0.5, 0.1822], ["N", 0.6667, 0.8333, 0.1822], ["N", 0.5, 0.0, 0.1822], ["N", 0.6667, 0.3333, 0.1822], ["N", 0.8333, 0.6667, 0.1822], ["N", 0.8333, 0.1667, 0.1822], ["Ga", 0.0, 0.5, 0.2245], ["Ga", 0.1667, 0.8333, 0.2245], ["Ga", 0.0, 0.0, 0.2245], ["Ga", 0.1667, 0.3333, 0.2245], ["Ga", 0.3333, 0.6667, 0.2245], ["Ga", 0.3333, 0.1667, 0.2245], ["Ga", 0.5, 0.5, 0.2245], ["Ga", 0.6667, 0.8333, 0.2245], ["Ga", 0.5, 0.0, 0.2245], ["Ga", 0.6667, 0.3333, 0.2245], ["Ga", 0.8333, 0.6667, 0.2245], ["Ga", 0.8333, 0.1667, 0.2245], ["N", 0.1667, 0.6667, 0.2383], ["N", 0.3333, 1.0, 0.2383], ["N", 0.1667, 0.1667, 0.2383], ["N", 0.3333, 0.5, 0.2383], ["N", 0.5, 0.8333, 0.2383], ["N", 0.5, 0.3333, 0.2383], ["N", 0.6667, 0.6667, 0.2383], ["N", 0.8333, 1.0, 0.2383], ["N", 0.6667, 0.1667, 0.2383], ["N", 0.8333, 0.5, 0.2383], ["N", 0.0, 0.8333, 0.2383], ["N", 1.0, 0.3333, 0.2383], ["H", 0.3333, 1.0, 0.2604], ["H", 0.1667, 0.1667, 0.2604], ["H", 0.3333, 0.5, 0.2604], ["H", 0.5, 0.8333, 0.2604], ["H", 0.6667, 0.6667, 0.2604], ["H", 0.6667, 0.1667, 0.2604], ["H", 0.8333, 0.5, 0.2604], ["H", 0.0, 0.8333, 0.2604], ["H", 1.0, 0.3333, 0.2604], ["Sc", 0.023, 0.9465, 0.7678], ["Sc", 0.4882, 0.8395, 0.9379], ["O", 0.2119, 0.537, 0.8594], ["O", 0.8158, 0.4383, 0.6986], ["O", 0.5008, 0.4849, 0.6471], ["O", 0.2311, 0.0227, 0.7793], ["Sc", 0.3186, 0.4542, 0.8349], ["O", 0.6672, 0.8525, 0.9601], ["O", 0.326, 0.353, 0.9115], ["O", 0.7463, 0.396, 0.8045], ["O", 0.317, 0.7838, 0.7438], ["O", 0.1647, 0.9979, 0.9113], ["Sc", 0.4847, 0.003, 0.8823], ["Sc", 0.84, 0.0253, 0.9339], ["Sc", 0.8713, 0.7908, 0.8254], ["O", 0.3548, 0.8756, 0.9106], ["O", 0.173, 0.8633, 0.9614], ["O", 0.5113, 0.6884, 0.9135], ["La", 0.9506, 0.8376, 0.6794], ["Sc", 0.3156, 0.2452, 0.7899], ["O", 0.1826, 0.3533, 0.958], ["Sc", 0.5109, 0.6554, 0.6718], ["O", 0.6424, 0.6154, 0.6965], ["Sc", 0.6731, 0.209, 0.7893], ["O", 0.4218, 0.6559, 0.818], ["O", 0.4581, 0.2079, 0.8119], ["Sc", 0.1739, 0.1845, 0.9324], ["Sc", 0.1427, 0.7633, 0.7664], ["La", 0.5538, 0.9282, 0.7462], ["O", 0.0244, 0.1269, 0.7578], ["Sc", 0.551, 0.6442, 0.7892], ["O", 0.1533, 0.5881, 0.7019], ["Sc", 0.2988, 0.5964, 0.7316], ["O", 0.9904, 0.5774, 0.7561], ["O", 0.8115, 0.8494, 0.9119], ["O", 0.6548, 0.456, 0.7481], ["O", 0.508, 0.1716, 0.9071], ["O", 0.2355, 0.7788, 0.8049], ["O", 0.1065, 0.8945, 0.732], ["Sc", 0.9739, 0.4338, 0.7291], ["O", 0.8428, 0.7003, 0.962], ["O", 0.9566, 0.7359, 0.8572], ["O", 0.6754, 0.5413, 0.9091], ["O", 0.9611, 0.7608, 0.7855], ["La", 0.289, 0.811, 0.68], ["O", 0.3581, 0.1758, 0.6444], ["O", 0.1761, 0.2776, 0.8139], ["O", 0.3331, 0.4711, 0.6976], ["O", 0.5187, 0.5293, 0.9623], ["O", 0.4735, 0.6111, 0.7487], ["Sc", 0.5134, 0.3665, 0.8924], ["Sc", 0.8352, 0.5509, 0.8877], ["O", 0.6538, 0.9948, 0.9082], ["Sc", 0.1315, 0.8481, 0.881], ["O", 0.0008, 0.4618, 0.6456], ["O", 0.7977, 0.1426, 0.8099], ["Sc", 0.34, 0.0222, 0.9378], ["Sc", 0.9834, 0.1666, 0.7983], ["Sc", 0.3507, 0.9939, 0.8112], ["O", 0.4417, 0.4385, 0.8002], ["O", 0.1617, 0.1621, 0.6942], ["Sc", 0.3178, 0.729, 0.8391], ["Sc", 0.6528, 0.2875, 0.7256], ["O", 0.8408, 0.9791, 0.6908], ["Sc", 0.653, 0.83, 0.8834], ["O", 0.8223, 0.652, 0.6472], ["Sc", 0.8139, 0.5505, 0.7769], ["O", 0.1714, 0.3146, 0.6458], ["Sc", 0.1445, 0.2652, 0.7287], ["Sc", 0.5001, 0.1496, 0.6678], ["O", 0.3251, 0.2726, 0.745], ["Sc", 0.1598, 0.4723, 0.669], ["Sc", 0.6704, 0.9751, 0.6722], ["O", 0.3091, 0.929, 0.8544], ["O", 0.4967, 0.0095, 0.9602], ["Sc", 0.0085, 0.8371, 0.9384], ["O", 0.4981, 0.9861, 0.6468], ["O", 0.6784, 0.3392, 0.9604], ["O", 0.0178, 0.702, 0.9097], ["O", 0.6637, 0.1493, 0.6928], ["O", 0.8282, 0.1453, 0.6458], ["O", 0.5102, 0.8138, 0.697], ["Sc", 0.9932, 0.1403, 0.6694], ["O", 0.6757, 0.4049, 0.8642], ["O", 0.6574, 0.8547, 0.7807], ["Sc", 0.3083, 0.0765, 0.7337], ["O", 0.8178, 0.1704, 0.9581], ["O", 0.9631, 0.9857, 0.8073], ["O", 0.3165, 0.1673, 0.9598], ["O", 0.5069, 0.1266, 0.7503], ["O", 0.8582, 0.3823, 0.9056], ["O", 0.5224, 0.876, 0.8564], ["Sc", 0.3292, 0.3035, 0.6699], ["Sc", 0.6815, 0.6805, 0.9378], ["O", 0.7379, 0.841, 0.8452], ["O", 0.6744, 0.324, 0.6458], ["O", 0.9997, 0.9948, 0.6442], ["O", 0.795, 0.2812, 0.7516], ["O", 0.6428, 0.8134, 0.6458], ["O", 0.5091, 0.3215, 0.695], ["O", 0.9989, 0.3055, 0.6945], ["O", 0.3648, 0.0277, 0.6976], ["O", 0.9994, 0.0162, 0.9584], ["O", 0.1362, 0.8213, 0.6485], ["La", 0.0628, 0.3985, 0.9007], ["O", 0.7081, 0.6169, 0.8068], ["Sc", 0.6981, 0.2285, 0.9324], ["Sc", 0.3665, 0.5106, 0.939], ["Sc", 0.5075, 0.4716, 0.7271], ["O", 0.5255, 0.9973, 0.7994], ["O", 0.0053, 0.1803, 0.9106], ["Sc", 0.6801, 0.4911, 0.6709], ["Sc", 0.5899, 0.4123, 0.8267], ["Sc", 0.6579, 0.9386, 0.8191], ["O", 0.3272, 0.6403, 0.6482], ["Sc", 0.834, 0.3135, 0.669], ["O", 0.3408, 0.6673, 0.9594], ["O", 0.1407, 0.4265, 0.7478], ["O", 0.4441, 0.4127, 0.8569]]}, "definitions": "The barrier for holes is the channel's valence edge less the insulator's, and that for electrons is the insulator's conduction edge less the channel's. By our own rule, the glass's valence edge passes over one filled level for every 20 anions, which in oxides usually puts it 0.2 to 0.7 eV under the highest, and with nitrogen can put it further. Its conduction edge passes over up to as many empty levels that are spread over fewer than ten atoms.", "run_times": ["r²SCAN and HSE06 on the channel's crystal (4 atoms): 11 s on 16 vCPUs (Intel Xeon).", "melt, quench and vibrations of the glass with PET-MAD, 6 runs (105 atoms): 1,519 to 2,033 s each on 4 vCPUs (AMD EPYC).", "r²SCAN relaxation of the glass in the DFT code, 6 runs (105 atoms): 124 to 227 s each on 16 vCPUs (AMD EPYC).", "levels of the glass in the DFT code, once with HSE06 and twice with dielectric-dependent PBE0, 6 runs (105 atoms): 222 to 394 s each on 16 vCPUs (AMD EPYC).", "melt and quench of the insulator on the channel with PET-MAD, 10 runs (287 atoms): 1,074 to 1,671 s each on 16 vCPUs (AMD EPYC, Intel Xeon).", "r²SCAN relaxation of the stack in the DFT code, 10 runs (377 atoms): 368 to 923 s each on 16 vCPUs (Intel Xeon)."]}